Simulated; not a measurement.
{"formula": "RbTl2WCl8", "space_group": "P2/m", "property": "relaxed structure and formation energy", "method": {"name": "r²SCAN+U+rVV10 (U = 3 eV on W)", "program": "dft", "known_error": "On oxides and halides with a U in our tests, it missed measured formation enthalpies by 0.03 eV per atom and volumes by 2% on average. Its competing phases and elements may have used any of our builds. Put on one zero, their energies agreed within 0.13 meV per atom in nine of ten, but about one magnetic run in fifty ended in another state."}, "notes": ["A learned potential took the relaxation's first steps, and DFT finished it. No distortion of lower symmetry was looked for, except any that an order of spins or orbitals brings, so the crystal may be unstable against one.", "The values with spin–orbit coupling rest on a further run, with no atom moved and the spins started along c. All the others leave it out.", "The hull is built from a list of measured and predicted phases of these elements, in the same method. Most of those were relaxed by a learned potential and then loosely by DFT, which in a few left the potential's cell as it was.", "The energies of the metals with a U, and of O₂, F₂ and Cl₂, each have a shift that is fitted to measured formation enthalpies.", "A label such as Cl1 counts that element's sites, in the structure's order.", "The formation energy is relative to bcc Rb, hcp Tl, W's fitted energy and Cl₂'s fitted energy.", "Our list of phases has no other structure of this formula, so none was compared.", "Its gap is called direct or indirect in the zone of the magnetic cell, which is twice as large as the crystal's primitive cell and folds its bands.", "The formation energy isn't corrected for spin–orbit coupling.", "The magnetic orders were compared without spin–orbit coupling, which is strong on W, and can change which is lowest.", "r²SCAN+U+rVV10 can choose the wrong magnetic order, or give one to a crystal that really has none."], "caution": "Some of these results are doubtful; see the notes after them.", "values": {"formation_energy_eV_per_atom": -1.216, "energy_above_hull_meV_per_atom": 103, "band_gap_eV": 0.83, "gap_is_direct": false, "least_direct_gap_eV": 0.84, "density_g_per_cm3": 4.42, "volume_Å3_per_atom": 30.14, "magnetic_order": "antiferromagnetic", "kind_of_order_is_decided_in_this_method": true, "net_moment_μB_per_formula_unit": 0.0, "band_gap_with_spin_orbit_eV": 0.85, "dimensions_of_bonding": 3, "is_polar": false, "nearest_neighbours_Å": {"W–Cl": 2.29, "Tl–Cl": 2.88, "Rb–Cl": 3.34}, "neighbours": {"Rb": "8 Cl (2 at 3.34, 4 at 3.43 and 2 at 3.51 Å)", "Tl": "6 Cl (2 at 2.88, 2 at 3.27 and 2 at 3.28 Å, the nearest two 82° apart) [2 more Cl at 3.86 Å]", "W": "6 Cl (2 at 2.29 and 4 at 2.38 Å) [WCl₆ octahedron]", "Cl1": "2 Tl at 2.88 Å (98° apart) and 2 Rb at 3.34 and 3.51 Å", "Cl2": "1 W at 2.29 Å and 2 Tl at 3.27 Å", "Cl3": "1 W at 2.38 Å, 1 Tl at 3.28 Å and 1 Rb at 3.43 Å"}, "lowest_mixture_of_other_formulas": [{"formula": "Tl2WCl6", "space_group": "Fm-3m", "share_of_atoms": 0.562, "formation_energy_eV_per_atom": -1.171, "structure_is_from": "the Materials Project"}, {"formula": "Rb3Tl2Cl9", "space_group": "R-3c", "share_of_atoms": 0.194, "formation_energy_eV_per_atom": -1.518, "structure_is_by_analogy": true}, {"formula": "Rb2WCl6", "space_group": "Fm-3m", "share_of_atoms": 0.188, "formation_energy_eV_per_atom": -1.689, "structure_is_from": "the Materials Project"}, {"formula": "TlCl3", "space_group": "C2/m", "share_of_atoms": 0.056, "formation_energy_eV_per_atom": -0.855, "structure_is_from": "the Materials Project"}], "energy_above_that_mixture_meV_per_atom": 103}, "structure": {"cell": {"a": 5.738, "b": 9.388, "c": 7.166, "beta": 110.45}, "sites": [["Rb", "1a", 0, 0, 0], ["Tl", "2l", 0.5, 0.2319, 0.5], ["W", "1b", 0, 0.5, 0], ["Cl", "2m", 0.3963, 0, 0.7224], ["Cl", "2n", 0.414, 0.5, 0.192], ["Cl", "4o", 0.0633, 0.3191, 0.7904]], "relaxed_in": "r²SCAN+U+rVV10 (U = 3 eV on W)", "before_relaxation": {"source": "a calculated one from the Alexandria database", "space_group": "P2/m", "cell": {"a": 6.129, "b": 9.38, "c": 7.908, "beta": 111.96}, "sites": [["Rb", "1a", 0, 0, 0], ["Tl", "2l", 0.5, 0.2339, 0.5], ["W", "1b", 0, 0.5, 0], ["Cl", "2m", 0.4431, 0, 0.722], ["Cl", "2n", 0.4004, 0.5, 0.172], ["Cl", "4o", 0.0509, 0.3217, 0.8056]]}}, "notes_on_the_results": {"notes": ["Through its 6 Cl, Tl shares edges with 2 Tl and 2 W. Through its 6 Cl, W shares edges with 4 Tl. That count leaves out Rb.", "Occupations of the d shells' natural orbitals, out of 1 for each spin, with U = 3 eV on W: W, majority 0.98, 0.45, 0.41, 0.39, 0.38 and minority 0.42, 0.40, 0.27 × 2, 0.18.", "The electrons with a U may settle in several states, and this is the lowest that a search found in this cell.", "The gap in r²SCAN+U+rVV10 may be too narrow, but a U on Mo or W can also open a gap in a crystal that is really a metal."]}, "run_times": {"relaxation_and_ground_state": ["The learned potential PET-MAD, first guess at the structure, which DFT may not use (12 atoms): 12 s on 4 vCPUs (Intel Xeon).", "r²SCAN+U+rVV10 single point, 6 runs: from 16 s (12 atoms, 40 k-points, light settings) to 39 s (24 atoms, 8 k-points, spin-polarised, light settings) on 4 vCPUs (Intel Xeon), summing to 2.4 min.", "r²SCAN+U+rVV10 single point, 20 runs (spin-polarised): from 6 s (12 atoms, 48 k-points, light settings) to 34 s (24 atoms, 60 k-points) on 16 vCPUs, summing to 4.3 min.", "r²SCAN+U+rVV10 search for the lowest filling of the orbitals, 2 runs (spin-polarised, light settings): 83 s (24 atoms, 4 k-points) and 3.4 min (12 atoms, 6 k-points) on 4 vCPUs (Intel Xeon).", "r²SCAN+U+rVV10 relaxation, 2 runs (12 atoms, spin-polarised): 11 s (24 k-points, 8 steps) and 14 s (48 k-points, 2 steps) on 16 vCPUs.", "r²SCAN+U+rVV10 single point with band energies, 4 runs (24 atoms, spin-polarised): from 18 s (24 k-points, bands at 10 k-points) to 62 s (60 k-points, bands at 35 k-points) on 16 vCPUs (Intel Xeon), summing to 3.0 min.", "r²SCAN+U+rVV10+SOC single point with band energies (24 atoms, 24 k-points, bands at 10 k-points): 40 s on 16 vCPUs (AMD EPYC).", "Together these used 2.7 vCPU-hours."]}}